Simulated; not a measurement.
{"formula": "Sr2GaCmO5", "space_group": "Fmmm", "property": "refractive index and optical absorption", "method": {"name": "r²SCAN by independent particles, moved to HSE06's gap, without excitons, local fields, phonons or spin–orbit coupling", "program": "dft", "known_error": "We have no test on magnets, and in our tests on 54 other crystals with direct gaps over 1.2 eV, it missed the refractive index measured below the gap by 3% on average."}, "notes": ["In a magnet one shift for all transitions is crude, and those within an ion's own shell, which colour many such crystals, are missing. If p, d or f levels of Cm form a band edge, spin–orbit coupling mixes them, which can brighten a weak or forbidden transition, though not one that parity forbids, and can shrink the spread between polarisations. r²SCAN misplaces the f levels of Cm, so the transitions from or to them are unreliable.", "Spin–orbit coupling, which is left out, narrows the band gap by an estimated 0.30 eV, and may move the onsets by as much.", "The onsets share the error of HSE06's gap. We have no test on such magnets, and in our tests on four magnetic dioxides of actinides HSE06 missed the measured gap by 0.3 eV on average.", "The remaining notes are on the crystal's structure and ground state.", "Nearly all the compounds of Cm from which the hull is built are copies of like elements' compounds, so a missing competing phase is likelier than usual.", "The gap in r²SCAN is typically 20 to 30% too narrow, by our tests.", "With spin–orbit coupling a gap in r²SCAN is usually too narrow, so it needn't be nearer the real one than the gap without.", "r²SCAN can choose the wrong magnetic order, or give one to a crystal that really has none."], "structure": {"cell": {"a": 9.523, "b": 9.516, "c": 11.261}, "sites": [["Sr", "8f", 0.25, 0.25, 0.25], ["Sr", "8h", 0, 0.173, 0], ["Ga", "8i", 0, 0, 0.2477], ["Cm", "8g", 0.3218, 0, 0], ["O", "8e", 0.25, 0.25, 0], ["O", "16m", 0, 0.1416, 0.3571], ["O", "16n", 0.1506, 0, 0.1445]], "relaxed_in": "r²SCAN", "starting_structure": "a guess, made by putting other elements into another crystal's structure, with its cell estimated from like compounds, by learned potentials and a fit to DFT's volumes"}, "values": {"refractive_index_at_long_wavelengths": 1.96, "electronic_permittivity": 3.85, "refractive_index_at_589_nm": 2.0, "refractive_index_at_589_nm_by_polarisation": {"along a": 2.0, "along b": 2.0, "along c": 1.99}, "birefringence_at_long_wavelengths": 0.012, "birefringence_at_589_nm": 0.014, "abbe_number": 38, "onset_of_direct_absorption_at_1_per_μm_eV": 4.83, "onset_above_band_gap_eV": 0.23, "onset_of_direct_absorption_at_10_per_μm_eV": 5.43, "direct_absorption_at_589_nm_per_μm": 0, "efficiency_of_an_ideal_solar_cell_0.5_μm_thick_by_direct_absorption_percent": 0.0}, "ground_state": {"method": "r²SCAN", "program": "dft", "energy_above_hull_meV_per_atom": 11, "magnetic_order": "antiferromagnetic"}, "notes_on_the_results": {"notes": ["Every transition is moved up by 1.02 eV, which makes the least direct gap 4.65 eV, as in HSE06. The band gap in HSE06 is 4.60 eV, and without phonons nothing is absorbed between the two.", "The transition across r²SCAN's least direct gap, at Γ, is weak: its Kane energy 2|p|²/m is 0.52 eV, as a mean over polarisations (0.00 along a, 1.6 along b and 0.00 along c). The first transition at that point whose mean Kane energy is 1 eV or more lies 0.74 eV higher.", "Some polarisation reaches 1 per μm at 4.79 eV, and at 5.00 eV all of them do, a spread of 0.21 eV. By axis, it is first reached at 4.79 eV along a, 4.79 eV along b and 5.00 eV along c.", "Up to 12 eV, the mean ε₂, smoothed by 0.1 eV, has peaks of 2.1 at 5.7 eV and 5.2 at 8.7 eV."]}, "run_times": {"this_property": ["HSE06 single point with band energies (18 atoms, 3×3×3 k-mesh, bands at 4 k-points, spin-polarised): 2.3 min on 16 vCPUs (Intel Xeon).", "r²SCAN single point with independent-particle optics, 2 runs (18 atoms, 144 k-points, spin-polarised): 67 s (1 k-point for the optics, 76 empty bands) and 9.9 min (99 empty bands, k·p interpolation between the k-points) on 16 vCPUs.", "Together these used 3.5 vCPU-hours."]}}